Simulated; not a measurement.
{"formula": "Ni2IrPd", "space_group": "P4/mmm", "property": "magnetocrystalline anisotropy and orbital moments", "method": {"name": "r²SCAN with spin–orbit coupling, in the projected form, by second variation, summed by tetrahedra", "program": "dft", "known_error": "On 20 ferromagnetic metals in our tests, given their measured structures and orders, it had the measured easy direction for 16 and the anisotropy constant within a factor of two for 10, but another order can reverse its sign. r²SCAN has no unique form for spins that can tilt. On 60 random magnets with small cells, in the DFT code but with smearing, older PAW data and coarser k-meshes, the spin–orbit part in its multicollinear form, which we trust less, differed from the projected form's by a median of 21%, and had the other sign for 6. In the projected form, second variation came within 10% of self-consistent runs for 56 of the 58 of those that had both."}, "notes": ["With so heavy an element, second variation can be a third off a self-consistent result.", "The anisotropy is for 0 K, and includes the dipolar energy. We haven't tested the orbital moments against measurements.", "The remaining notes are on the crystal's structure and ground state.", "r²SCAN can give a metal moments that are too large, or that the real one lacks, and can choose the wrong order."], "structure": {"cell": {"a": 2.668, "c": 7.121}, "sites": [["Ni", "2g", 0, 0, 0.2433], ["Ir", "1c", 0.5, 0.5, 0], ["Pd", "1d", 0.5, 0.5, 0.5]], "relaxed_in": "r²SCAN", "starting_structure": "a calculated one from the Alexandria database"}, "values": {"anisotropy_constant_MJ_per_m3": -1.41, "anisotropy_energy_meV_per_magnetic_atom": -0.22, "easy_plane_at_right_angles_to": "c", "direction_is_clear_of_the_k_point_error": true, "orbital_moments_μB": {"spins along c": {"Ni": 0.038}, "spins along [110]": {"Ni": 0.032}}}, "ground_state": {"method": "r²SCAN", "program": "dft", "energy_above_hull_meV_per_atom": 55, "magnetic_order": "antiferromagnetic"}, "notes_on_the_results": {"notes": ["In the calculated order, spins are opposed in all of the Ni–Ni pairs at 2.67 Å and in all at 3.46 Å. The real crystal's pattern can be another.", "Spin–orbit coupling is added to the collinear state by second variation. In r²SCAN the spin moments within atomic spheres are Ni ±0.81 μB.", "The spins lie in the plane at right angles to c. Along c they cost 0.224 meV per magnetic atom more, so K = −1.41 MJ/m³, to within about 0.18 from the k-points and how they are summed.", "In meV per magnetic atom, the energy along [110] less that along c is made of −0.275 from spin–orbit coupling in second variation with smearing, +0.048 from removing the smearing and +0.002 from the dipolar fields between the atoms (without a sample's shape). Half the change in each element's spin–orbit energy is Ni −0.039, Ir −0.030, Pd −0.096. That splits what two elements cause together equally between them, and would add up to the first part if second order were exact. Here the shares add up to −0.164, which is far from it, so they are at best a rough guide to which element causes the anisotropy.", "Orbital moments are means over a site's atoms, projected on orthogonalised (Löwdin) atomic orbitals, in second variation, and positive where parallel to the atom's spin.", "The dipolar part is summed over the spin density of the run without spin–orbit coupling. It leaves out each atom's field on itself, taking an atom to be all the points that lie nearest to it.", "In its projected form, r²SCAN sees the spin density only along the direction that is being tested, so a tilt of the spins away from that direction has no exchange field.", "The finest k-mesh has 11,664 points. The directions' energies are summed on it by tetrahedra, which have no smearing but converge more slowly with the k-mesh. The density, the spin and orbital moments and the elements' shares have a Gaussian smearing of 0.1 eV. The PAW data and the cutoff, of 627 eV, are the defaults of the DFT code."]}, "run_times": {"this_property": ["r²SCAN single point (8 atoms, 432 k-points, spin-polarised): 64 s on 4 vCPUs (Intel Xeon).", "NumPy and SciPy, dipolar sum over the spin density: 13 s on 4 vCPUs (Intel Xeon).", "r²SCAN single point with force-theorem magnetic anisotropy, continued from the converged state, 2 runs (8 atoms, 432 k-points, spin-polarised): 3.4 min (3,456-point k-mesh for the non-self-consistent bands) and 8.0 min (11,664-point k-mesh for the non-self-consistent bands) on 4 vCPUs (Intel Xeon).", "Together these used 50 vCPU-minutes."]}}